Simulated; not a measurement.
{"formula": "Ti6InC", "space_group": "R-3", "property": "relaxed structure and formation energy", "method": {"name": "r²SCAN", "program": "dft", "known_error": "On alloys and other crystals with few anions or none in our tests, it missed measured formation enthalpies by 0.05 eV per atom and volumes by 1.5% on average. Its competing phases and elements may have used any of our builds. Put on one zero, their energies agreed within 0.13 meV per atom in nine of ten, but about one magnetic run in fifty ended in another state."}, "notes": ["A learned potential took the relaxation's first steps, and DFT finished it. No distortion of lower symmetry was looked for, except any that an order of spins or orbitals brings, so the crystal may be unstable against one.", "The hull is built from a list of measured and predicted phases of these elements, in the same method. Most of those were relaxed by a learned potential and then loosely by DFT, which in a few left the potential's cell as it was.", "In our tests the cohesive energies of 22 transition metals missed by 0.4 eV per atom on average, and a compound carries its elements' errors in proportion.", "The states at the Fermi level are averaged over about 0.1 eV.", "The formation energy is relative to ω-Ti (lower in r²SCAN than its usual form), tetragonal In and graphite.", "Our list of phases has no other structure of this formula, so none was compared."], "caution": "Some of these results are doubtful; see the notes after them.", "structure": {"cell": {"a": 7.947, "c": 7.174}, "sites": [["Ti", "18f", 0.0725, 0.2454, 0.6609], ["In", "3a", 0, 0, 0], ["C", "3b", 0, 0, 0.5]], "relaxed_in": "r²SCAN", "before_relaxation": {"source": "a calculated one from the Alexandria database", "space_group": "R-3", "cell": {"a": 7.957, "c": 7.215}, "sites": [["Ti", "18f", 0.0681, 0.244, 0.6618], ["In", "3a", 0, 0, 0], ["C", "3b", 0, 0, 0.5]]}}, "values": {"formation_energy_eV_per_atom": -0.323, "energy_above_hull_meV_per_atom": 80, "cohesive_energy_eV_per_atom": 5.09, "band_gap_eV": 0.0, "states_at_fermi_level_per_eV_per_atom": 0.7, "unenhanced_sommerfeld_coefficient_mJ_per_K2_per_mol_of_atoms": 1.64, "density_g_per_cm3": 5.26, "volume_Å3_per_atom": 16.35, "magnetic_order": "ferromagnetic", "kind_of_order_is_decided_in_this_method": false, "net_moment_μB_per_formula_unit": 0.81, "dimensions_of_bonding": 3, "is_polar": false, "nearest_neighbours_Å": {"Ti–C": 2.08, "Ti–In": 2.93}, "neighbours": {"Ti": "1 C at 2.08 Å, 10 Ti at 2.87 to 3.36 Å and 2 In at 2.93 and 2.99 Å", "In": "12 Ti (6 at 2.93 and 6 at 2.99 Å) [cuboctahedron]", "C": "6 Ti at 2.08 Å [CTi₆ octahedron]"}, "lowest_mixture_of_other_formulas": [{"formula": "Ti3InC", "space_group": "Pm-3m", "share_of_atoms": 0.625, "formation_energy_eV_per_atom": -0.645, "structure_is_from": "the Materials Project"}, {"formula": "Ti", "share_of_atoms": 0.375}], "energy_above_that_mixture_meV_per_atom": 80}, "notes_on_the_results": {"notes": ["The magnetic order is undecided, since the lowest states are too close to rank with confidence. DFT often gives a metal weak moments that the real one lacks, so this one's may not be real."]}, "run_times": {"relaxation_and_ground_state": ["The learned potential PET-MAD, first guess at the structure, which DFT may not use (8 atoms): 21 s on 4 vCPUs (AMD EPYC).", "r²SCAN single point, 6 runs (8 atoms): from 7 s (275 k-points, light settings) to 76 s (275 k-points, spin-polarised, light settings) on 4 vCPUs (AMD EPYC), summing to 2.4 min.", "r²SCAN single point, 5 runs (spin-polarised): from 8 s (16 atoms, 162 k-points, light settings) to 18 s (8 atoms, 800 k-points) on 16 vCPUs (AMD EPYC), summing to 69 s.", "r²SCAN relaxation (8 atoms, 7×7×7 k-mesh, 6 steps): 5 s on 16 vCPUs (AMD EPYC).", "r²SCAN single point with band energies (8 atoms, 800 k-points, bands at 342 k-points, spin-polarised): 35 s on 16 vCPUs (AMD EPYC).", "Together these used 40 vCPU-minutes."]}}